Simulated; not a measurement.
{"formula": "Ta3Al2C", "space_group": "P4_132", "property": "core-level binding energy in X-ray photoemission", "of": {"line": "C 1s"}, "method": {"name": "HSE06 without the valence electrons' spin–orbit coupling, with a core electron lifted to the Fermi level on one atom in a supercell of 48 atoms, and the valence electrons relaxed (ΔSCF)", "program": "dft", "known_error": "In our tests without moments, this calculation in HSE06 missed 25 measured lines of B to Ti by 0.45 eV on average, mostly on the low side."}, "notes": ["The energies are the calculation's own, with no measured line to set their scale. In the supercell, the DFT code's search for a lower state of the electrons was off. Satellites, vibrations and surfaces are left out."], "structure": {"cell": {"a": 7.059}, "sites": [["Ta", "12d", 0.125, 0.2049, 0.4549], ["Al", "8c", 0.0704, 0.0704, 0.0704], ["C", "4a", 0.375, 0.375, 0.375]], "relaxed_in": "r²SCAN", "starting_structure": "a calculated one from the Materials Project"}, "values": {"binding_energy_from_the_fermi_level_eV": 282.29, "counted_from": "the Fermi level"}, "ground_state": {"method": "r²SCAN", "program": "dft", "energy_above_hull_meV_per_atom": 0, "magnetic_order": "none"}, "notes_on_the_results": {"notes": ["The same calculation in plain r²SCAN gives 282.52 eV. Part of that difference is the core's own, and alike in all of the element's crystals."]}, "run_times": {"this_property": ["HSE06 single point (24 atoms, 128 k-points): 3.0 min on 16 vCPUs (AMD EPYC).", "HSE06 ΔSCF core-level binding energy from a ground state and a spin-polarised core-hole run (48 atoms, 4×4×4 k-mesh): 26 min on 32 vCPUs (Intel Xeon).", "r²SCAN single point (24 atoms, 128 k-points): 12 s on 4 vCPUs (AMD EPYC).", "r²SCAN ΔSCF core-level binding energy from a ground state and a spin-polarised core-hole run (48 atoms, 4×4×4 k-mesh): 88 s on 16 vCPUs (AMD EPYC).", "Together these used 15 vCPU-hours."]}}